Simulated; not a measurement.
{"formula": "C11H7ClN4O", "space_group": "P-1", "property": "band gap", "method": {"name": "HSE06, without phonons or spin–orbit coupling, but for the values that name the coupling", "program": "dft", "known_error": ""}, "notes": ["HSE06's band edges were sought on its k-mesh, at points where the ground state's bands lie at or near their edges, and where its own levels pointed to a narrower gap. So a place that symmetry doesn't fix is usually taken from those bands, and is only rough.", "Coordinates of k are in the reciprocal axes of the conventional cell."], "values": {"band_gap_eV": 3.3, "gap_type": "indirect", "valence_top_at": "near k = (0.29, 0.17, −0.05)", "conduction_bottom_at": "zone-boundary point k = (0.5, 0.5, 0)", "least_direct_gap_eV": 3.34, "least_direct_gap_at": "near k = (−0.44, 0.07, 0.01)", "band_gap_with_spin_orbit_eV": 3.3}, "structure": {"cell": {"a": 5.836, "b": 8.808, "c": 10.063, "alpha": 82.16, "beta": 82.34, "gamma": 81.74}, "sites": [["C", "2i", 0.0061, 0.2699, 0.0671], ["C", "2i", 0.0007, 0.842, 0.3719], ["C", "2i", 0.0682, 0.7266, 0.7938], ["C", "2i", 0.1171, 0.8172, 0.0053], ["C", "2i", 0.1352, 0.2699, 0.79], ["C", "2i", 0.1361, 0.8813, 0.2377], ["C", "2i", 0.1912, 0.3439, 0.0038], ["C", "2i", 0.2615, 0.3457, 0.865], ["C", "2i", 0.2925, 0.3483, 0.552], ["C", "2i", 0.3145, 0.9642, 0.2124], ["C", "2i", 0.4604, 0.4151, 0.8074], ["H", "2i", 0.1007, 0.0547, 0.5901], ["H", "2i", 0.1087, 0.7847, 0.4494], ["H", "2i", 0.2108, 0.3568, 0.4596], ["H", "2i", 0.2849, 0.4019, 0.0636], ["H", "2i", 0.2947, 0.4641, 0.5779], ["H", "2i", 0.4103, 0.9936, 0.1158], ["H", "2i", 0.4703, 0.2902, 0.5341], ["O", "2i", 0.2762, 0.8913, 0.9559], ["N", "2i", 0.0385, 0.8123, 0.1436], ["N", "2i", 0.1327, 0.7214, 0.6804], ["N", "2i", 0.1539, 0.2617, 0.6586], ["N", "2i", 0.3714, 0.5295, 0.2335], ["Cl", "2i", 0.4056, 0.0362, 0.3446]], "relaxed_in": "r²SCAN+rVV10", "starting_structure": "a measured one from the Crystallography Open Database"}, "ground_state": {"method": "r²SCAN+rVV10", "program": "dft", "energy_above_hull_meV_per_atom": 342, "band_gap_eV": 2.55, "magnetic_order": "none"}, "notes_on_the_results": {"notes": ["Spin–orbit coupling doesn't change the gap in r²SCAN on this structure, and so is taken not to change HSE06's."]}, "run_times": {"this_property": ["HSE06 single point with band energies (48 atoms, 24 k-points, bands at 6 k-points): 30 s on 32 vCPUs (AMD EPYC).", "r²SCAN single point, 2 runs (48 atoms): 7 s (24 k-points) and 17 s (84 k-points) on 16 vCPUs (AMD EPYC).", "r²SCAN single point with band energies, 3 runs (48 atoms, 24 k-points): from 9 s (bands at 15 k-points) to 23 s (bands at 86 k-points) on 16 vCPUs (AMD EPYC), summing to 48 s.", "r²SCAN+SOC single point with band energies (48 atoms, 24 k-points, with a search for the band edges over many further k-points): 25 s on 16 vCPUs (AMD EPYC).", "Together these used 42 vCPU-minutes.", "Of these, the runs added for a study of the band edges with spin–orbit coupling (methods run: r²SCAN, r²SCAN+SOC) used 26 vCPU-minutes.", "A calculation may also rest on runs that weren't added for it."]}}